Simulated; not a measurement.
{"formula": "LaAs2", "space_group": "Cc", "property": "point defect", "of": {"defect": "La vacancy", "site": ["La", "4a", 0.3898, 0.1973, 0.2067]}, "method": {"name": "HSE06 supercell at one k-point, with the atoms held where r²SCAN left them after a search in PBEsol, and corrected for its size", "program": "VASP 6.6.1, with our DFT code for the band gap and the permittivities, and pydefect 0.10.1 for the correction"}, "caution": "Some of these results are doubtful; see the notes after them.", "structure": {"cell": {"a": 12.981, "b": 14.556, "c": 9.155, "beta": 134.81}, "sites": [["La", "4a", 0, 0.0405, 0], ["La", "4a", 0.1048, 0.4584, 0.304], ["La", "4a", 0.1833, 0.2218, 0.6023], ["La", "4a", 0.3898, 0.1973, 0.2067], ["As", "4a", 0.0803, 0.1286, 0.7864], ["As", "4a", 0.2029, 0.3772, 0.0967], ["As", "4a", 0.2926, 0.1274, 0.4276], ["As", "4a", 0.3136, 0.0256, 0.6752], ["As", "4a", 0.3201, 0.3735, 0.9687], ["As", "4a", 0.3947, 0.3725, 0.6937], ["As", "4a", 0.479, 0.1188, 0.9879], ["As", "4a", 0.4858, 0.2477, 0.6289]], "relaxed_in": "r²SCAN", "starting_structure": "a measured one from the Crystallography Open Database"}, "values": {"host_band_gap_eV": 1.05, "stable_charges": null, "transition_levels": [{"charges": "0/-1", "above_valence_band_eV": null, "below_conduction_band_eV": null}, {"charges": "-1/-3", "above_valence_band_eV": null, "below_conduction_band_eV": null}]}, "ground_state": {"method": "r²SCAN", "program": "our DFT code", "energy_above_hull_meV_per_atom": 0, "magnetic_order": "none"}, "notes_on_the_results": {"notes": ["Charges from +3 to −3 were calculated, in a supercell of 48 atoms whose images lie 9.8 Å apart. There, at one mean-value k-point, away from Γ, VASP relaxed 18 defect structures with PBEsol, and then, with r²SCAN, the best at each charge that the defect held. A relaxation stops, often at its first step in the second functional, once it is predicted to gain under 4 meV more in the first or 8 meV in the second, and that gain is counted. One that runs out of steps may have up to 50 meV left. The size correction (after Kumagai and Oba) uses a static permittivity of 25 to 26 by axis. Of three sites it is on the one that is lowest at a charge of +1, by 0.03 and 0.24 eV in PBEsol. Its other charges were started only there, and on another site its levels may differ. Of the four sites that La has, only three were calculated.", "VASP then ran HSE06 on four of the defect's structures and on the perfect cell, with the atoms held. Those are the states that were stable in r²SCAN or might become so, and the hybrid hasn't tested any other charge. The valence-band top is the perfect cell's highest level, moved by r²SCAN's step from its k-point to the true top, and the gap of 1.1 eV is HSE06's by our DFT code.", "A carrier is widely spread in the hybrid. In so small a cell its exchange with itself and the size correction then make its level too deep, so that isn't settled. In our tests such acceptors came out 0.15 to 0.35 eV deeper than measured.", "A charge of +1 isn't counted, since its last carriers are probably the band's own, which only so small a cell holds near the defect.", "As the Fermi level rises through the gap, the defect's charge seems to go from +1 to 0, then −1, then −3. (+1/0) isn't settled, and came out 0.04 eV above the valence-band top and 1.01 eV below the conduction-band bottom. (0/−1) isn't settled, and came out 0.17 eV above the valence-band top and 0.89 eV below the conduction-band bottom. (−1/−3) isn't settled: at a charge of −2, its hole might trap itself in so polar a crystal, and no distortion that would trap it was calculated. Whatever that state's energy, the charges −1 and −3 cross 0.68 eV above the valence-band top and 0.37 eV below the conduction-band bottom. The charge of −1 may not be stable at all, since the state at a charge of −2 may lie lower.", "Counting from the valence-band top, the study from r²SCAN's energies, in the same gap, has (0/−1) not settled; (−1/−3) unsettled at 0.51 eV. Not all of that study's levels are settled.", "At a charge of +1, its 9 nearest As (at first 3.06 to 3.34 Å away) move by up to 0.1 Å outwards and 0.9 Å inwards. At a charge of 0, with one unpaired electron and 46% of the atoms' spin on four As, its 9 nearest As (at first 3.06 to 3.34 Å away) move by up to 0.1 Å outwards and 0.8 Å inwards. At a charge of −1, its 9 nearest As (at first 3.06 to 3.34 Å away) move by up to 0.1 Å outwards and 0.8 Å inwards. At a charge of −3, its 9 nearest As (at first 3.06 to 3.34 Å away) move by up to 0.2 Å outwards and 0.1 Å inwards.", "At a charge of +1 and 0 a carrier has a wide orbital, which in so small a cell gains up to 0.11 eV too much by exchange with itself, so it may be bound that much less.", "Much of the conduction-band bottom lies on La, whose 4f levels r²SCAN misplaces, so the defect's levels are less sure than usual. Not every starting structure settled in the search for a distortion that traps a hole at a charge of −1, so a lower state at a charge of 0 may have been missed.", "The study in r²SCAN has these doubts, which the hybrid hasn't tested. Two or more of the vacancy's holes can bond the anions around it in many ways, and the search began from few of those. In our tests on cations' vacancies a wider one lowered some states by over 1 eV, and changed the stable charges of 25 of 38, mostly by adding a positive one low in the gap. So at the charges that hold that many holes the energy may be too high, and a stable charge or a level may be missing or wrong.", "Another form of this crystal is 1 meV per atom lower, so this one may be unstable to a distortion that this supercell can't hold.", "The remaining notes are on the crystal's structure and ground state.", "At its size, the gap in r²SCAN is typically 20 to 40% too narrow, by our tests, and can be under half the real one."], "on_the_method": {"known_error": "This sort of defect wasn't checked systematically, but donors' levels deeper than 0.1 eV were 0.3 eV from measured ones on average, and anion vacancies' 0.5 eV."}}, "run_times": {"this_property": ["Our DFT code, r²SCAN single point (24 atoms, 16 k-points): 32 s on 4 vCPUs (Intel Xeon).", "Our DFT code, HSE06 single point with band energies (24 atoms, 3×3×3 k-mesh, bands at 3 k-points): 11 min on 32 vCPUs (Intel Xeon).", "Our DFT code, r²SCAN single point with band energies (24 atoms, 36 k-points, bands at 4 k-points): 29 s on 16 vCPUs (Intel Xeon).", "Our DFT code, r²SCAN DFPT Γ-point phonons, permittivity and Born charges with their ground state (24 atoms, 48 k-points, further k-points of its own for the field's response): 14 min on 16 vCPUs (Intel Xeon).", "pydefect, finite-size charge corrections, 24 runs: 2 to 4 s each on 4 vCPUs, summing to 54 s.", "Its runs, timed or not, include those on the perfect crystal, and the semilocal search for the defect's structures."]}}